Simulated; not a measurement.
{"series": "on α-cristobalite SiO₂(101) with 4.9 single silanols per nm²: first NiCp₂ binds at O–H and loses Cp as CpH; and in this step HY replaces the grafted group's Cp with Y, releasing CpH", "what_changes": "the molecule HY", "about": "These values are gathered from the members' own records, and the series may have further members that aren't given here. A pair of members is compared in the methods that have both. The methods disagree on it if two put it in opposite orders, each by more than any stated margin, and it's otherwise too close to tell if one is within that margin. Signs are counted likewise. A percentage is null where the mean size is within the margin. Agreement between methods doesn't show that they're right.", "quantities": [{"quantity": "the barrier from the lowest earlier minimum on the surface to the saddle, in eV", "methods_and_checks": ["Plane-wave PAW DFT on slabs in the DFT code, with no zero-point terms. A learned potential proposed the structures, r²SCAN+rVV10 converged them, and any other method is a single point on those. This sort of step missed our check against measurements. Against 4 measured apparent activation energies, of silanes with silica's OH and of water with Al–CH₃, with zero-point terms added, r²SCAN+rVV10 was off by 0.27 eV on average (31% of their mean size), and too low in 2. On the same structures the error was 0.26 eV (30%) in HSE06-D3(BJ), 0.28 eV (33%) in rev-vdW-DF2, 0.48 eV (56%) in RPBE. Of 5 differences over 0.3 eV between those cases, r²SCAN+rVV10 had the right sign in 3, and was off by 0.45 eV (55%) on average. One reference was measured in supercritical CO₂, and one is our slope through two measured rates. No barrier of a metal precursor, or on a nitride, was checked. As a rough test of energies, one molecule's ligand exchanges in r²SCAN+rVV10 released this share of a whole cycle's measured heat, which includes the film's condensation: 72% for Al₂O₃. RPBE has no dispersion term, so can put a state that dispersion binds, as it does a large adsorbed molecule, far too high. The methods' agreement is therefore also counted without it."], "members": [{"member": "HCOOH", "note": "Its own record lists a doubt. Its largest rise ends at a product far above its lowest.", "r²SCAN+rVV10": 0.97, "HSE06-D3(BJ)": 1.29, "rev-vdW-DF2": 0.61, "RPBE": 0.86, "ωB97M-V": 1.45}, {"member": "H₂", "note": "Its own record lists a doubt.", "r²SCAN+rVV10": 0.76, "HSE06-D3(BJ)": 1.35, "rev-vdW-DF2": 0.55, "RPBE": 0.92, "ωB97M-V": 1.34}, {"member": "H₂O", "note": "Its own record lists a doubt.", "r²SCAN+rVV10": 1.22, "HSE06-D3(BJ)": 1.31, "rev-vdW-DF2": 1.49, "RPBE": 1.49, "ωB97M-V": 1.45}, {"member": "H₂S", "note": "Its own record lists a doubt.", "r²SCAN+rVV10": 0.9, "HSE06-D3(BJ)": 1.38, "rev-vdW-DF2": 0.84, "RPBE": 0.81, "ωB97M-V": 1.48}, {"member": "NH₃", "note": "Its own record lists a doubt.", "r²SCAN+rVV10": 2.07, "HSE06-D3(BJ)": 2.12, "rev-vdW-DF2": 2.15, "RPBE": 2.24, "ωB97M-V": 2.27}, {"member": "N₂H₄", "note": "Its own record lists a doubt.", "r²SCAN+rVV10": 1.6, "HSE06-D3(BJ)": 1.69, "rev-vdW-DF2": 1.74, "RPBE": 1.75, "ωB97M-V": 1.9}], "agreement": {"margin": 0.03, "all methods but RPBE": {"on_each_member's_sign": {"agree": 6, "disagree": 0}, "on_each_pair's_order": {"agree": 9, "disagree": 4, "too_close_to_tell": 2}}, "all methods": {"on_each_member's_sign": {"agree": 6, "disagree": 0}, "on_each_pair's_order": {"agree": 9, "disagree": 5, "too_close_to_tell": 1}}, "HSE06-D3(BJ) against r²SCAN+rVV10": {"on_each_member's_sign": {"agree": 6, "disagree": 0}, "on_each_pair's_order": {"agree": 9, "disagree": 4, "too_close_to_tell": 2}, "mean_difference": 0.27, "mean_absolute_difference_as_percent_of_the_mean_size": 21.5, "mean_absolute_difference_in_changes_between_members_as_percent_of_their_mean_size": 46.1}, "rev-vdW-DF2 against r²SCAN+rVV10": {"on_each_member's_sign": {"agree": 6, "disagree": 0}, "on_each_pair's_order": {"agree": 14, "disagree": 1}, "mean_difference": -0.0233, "mean_absolute_difference_as_percent_of_the_mean_size": 14.9, "mean_absolute_difference_in_changes_between_members_as_percent_of_their_mean_size": 48.8}, "ωB97M-V against r²SCAN+rVV10": {"on_each_member's_sign": {"agree": 6, "disagree": 0}, "on_each_pair's_order": {"agree": 12, "disagree": 0, "too_close_to_tell": 3}, "mean_difference": 0.395, "mean_absolute_difference_as_percent_of_the_mean_size": 31.5, "mean_absolute_difference_in_changes_between_members_as_percent_of_their_mean_size": 35.2}, "RPBE against r²SCAN+rVV10": {"on_each_member's_sign": {"agree": 6, "disagree": 0}, "on_each_pair's_order": {"agree": 13, "disagree": 2}, "mean_difference": 0.0917, "mean_absolute_difference_as_percent_of_the_mean_size": 12.6, "mean_absolute_difference_in_changes_between_members_as_percent_of_their_mean_size": 30.2}}}, {"quantity": "the largest rise on the whole way from the reactants to the products, any desorption included, in eV", "methods_and_checks": ["Plane-wave PAW DFT on slabs in the DFT code, with no zero-point terms. A learned potential proposed the structures, r²SCAN+rVV10 converged them, and any other method is a single point on those. This sort of step missed our check against measurements. Against 4 measured apparent activation energies, of silanes with silica's OH and of water with Al–CH₃, with zero-point terms added, r²SCAN+rVV10 was off by 0.27 eV on average (31% of their mean size), and too low in 2. On the same structures the error was 0.26 eV (30%) in HSE06-D3(BJ), 0.28 eV (33%) in rev-vdW-DF2, 0.48 eV (56%) in RPBE. Of 5 differences over 0.3 eV between those cases, r²SCAN+rVV10 had the right sign in 3, and was off by 0.45 eV (55%) on average. One reference was measured in supercritical CO₂, and one is our slope through two measured rates. No barrier of a metal precursor, or on a nitride, was checked. As a rough test of energies, one molecule's ligand exchanges in r²SCAN+rVV10 released this share of a whole cycle's measured heat, which includes the film's condensation: 72% for Al₂O₃. RPBE has no dispersion term, so can put a state that dispersion binds, as it does a large adsorbed molecule, far too high. The methods' agreement is therefore also counted without it."], "members": [{"member": "HCOOH", "note": "Its own record lists a doubt. Its largest rise ends at a product far above its lowest.", "r²SCAN+rVV10": 1.73, "HSE06-D3(BJ)": 1.52, "rev-vdW-DF2": 2.0, "RPBE": 0.86, "ωB97M-V": 1.56}, {"member": "H₂", "note": "Its own record lists a doubt.", "r²SCAN+rVV10": 1.72, "HSE06-D3(BJ)": 1.54, "rev-vdW-DF2": 2.28, "RPBE": 1.54, "ωB97M-V": 1.47}, {"member": "H₂O", "note": "Its own record lists a doubt.", "r²SCAN+rVV10": 1.55, "HSE06-D3(BJ)": 1.42, "rev-vdW-DF2": 1.59, "RPBE": 1.49, "ωB97M-V": 1.45}, {"member": "H₂S", "note": "Its own record lists a doubt.", "r²SCAN+rVV10": 1.26, "HSE06-D3(BJ)": 1.38, "rev-vdW-DF2": 1.68, "RPBE": 0.83, "ωB97M-V": 1.48}, {"member": "NH₃", "note": "Its own record lists a doubt.", "r²SCAN+rVV10": 2.44, "HSE06-D3(BJ)": 2.31, "rev-vdW-DF2": 2.31, "RPBE": 2.24, "ωB97M-V": 2.37}, {"member": "N₂H₄", "note": "Its own record lists a doubt.", "r²SCAN+rVV10": 1.77, "HSE06-D3(BJ)": 1.74, "rev-vdW-DF2": 1.74, "RPBE": 1.75, "ωB97M-V": 1.9}], "agreement": {"margin": 0.03, "all methods but RPBE": {"on_each_member's_sign": {"agree": 6, "disagree": 0}, "on_each_pair's_order": {"agree": 8, "disagree": 4, "too_close_to_tell": 3}}, "all methods": {"on_each_member's_sign": {"agree": 6, "disagree": 0}, "on_each_pair's_order": {"agree": 6, "disagree": 5, "too_close_to_tell": 4}}, "HSE06-D3(BJ) against r²SCAN+rVV10": {"on_each_member's_sign": {"agree": 6, "disagree": 0}, "on_each_pair's_order": {"agree": 14, "disagree": 0, "too_close_to_tell": 1}, "mean_difference": -0.0933, "mean_absolute_difference_as_percent_of_the_mean_size": 7.6, "mean_absolute_difference_in_changes_between_members_as_percent_of_their_mean_size": 32.0}, "rev-vdW-DF2 against r²SCAN+rVV10": {"on_each_member's_sign": {"agree": 6, "disagree": 0}, "on_each_pair's_order": {"agree": 10, "disagree": 3, "too_close_to_tell": 2}, "mean_difference": 0.188, "mean_absolute_difference_as_percent_of_the_mean_size": 13.8, "mean_absolute_difference_in_changes_between_members_as_percent_of_their_mean_size": 76.6}, "ωB97M-V against r²SCAN+rVV10": {"on_each_member's_sign": {"agree": 6, "disagree": 0}, "on_each_pair's_order": {"agree": 11, "disagree": 0, "too_close_to_tell": 4}, "mean_difference": -0.04, "mean_absolute_difference_as_percent_of_the_mean_size": 9.0, "mean_absolute_difference_in_changes_between_members_as_percent_of_their_mean_size": 49.9}, "RPBE against r²SCAN+rVV10": {"on_each_member's_sign": {"agree": 6, "disagree": 0}, "on_each_pair's_order": {"agree": 12, "disagree": 1, "too_close_to_tell": 2}, "mean_difference": -0.293, "mean_absolute_difference_as_percent_of_the_mean_size": 16.8, "mean_absolute_difference_in_changes_between_members_as_percent_of_their_mean_size": 81.9}}}, {"quantity": "the saddle's energy from the gas, in eV", "methods_and_checks": ["Plane-wave PAW DFT on slabs in the DFT code, with no zero-point terms. A learned potential proposed the structures, r²SCAN+rVV10 converged them, and any other method is a single point on those. This sort of step missed our check against measurements. Against 4 measured apparent activation energies, of silanes with silica's OH and of water with Al–CH₃, with zero-point terms added, r²SCAN+rVV10 was off by 0.27 eV on average (31% of their mean size), and too low in 2. On the same structures the error was 0.26 eV (30%) in HSE06-D3(BJ), 0.28 eV (33%) in rev-vdW-DF2, 0.48 eV (56%) in RPBE. Of 5 differences over 0.3 eV between those cases, r²SCAN+rVV10 had the right sign in 3, and was off by 0.45 eV (55%) on average. One reference was measured in supercritical CO₂, and one is our slope through two measured rates. No barrier of a metal precursor, or on a nitride, was checked. As a rough test of energies, one molecule's ligand exchanges in r²SCAN+rVV10 released this share of a whole cycle's measured heat, which includes the film's condensation: 72% for Al₂O₃. RPBE has no dispersion term, so can put a state that dispersion binds, as it does a large adsorbed molecule, far too high. The methods' agreement is therefore also counted without it."], "members": [{"member": "HCOOH", "note": "Its own record lists a doubt. Its largest rise ends at a product far above its lowest.", "r²SCAN+rVV10": 0.04, "HSE06-D3(BJ)": 0.46, "rev-vdW-DF2": -0.1, "RPBE": 0.8, "ωB97M-V": 0.54}, {"member": "H₂", "note": "Its own record lists a doubt.", "r²SCAN+rVV10": 0.68, "HSE06-D3(BJ)": 1.26, "rev-vdW-DF2": 0.47, "RPBE": 0.97, "ωB97M-V": 1.24}, {"member": "H₂O", "note": "Its own record lists a doubt.", "r²SCAN+rVV10": 0.38, "HSE06-D3(BJ)": 0.52, "rev-vdW-DF2": 0.86, "RPBE": 1.28, "ωB97M-V": 0.61}, {"member": "H₂S", "note": "Its own record lists a doubt.", "r²SCAN+rVV10": 0.32, "HSE06-D3(BJ)": 0.98, "rev-vdW-DF2": 0.11, "RPBE": 0.75, "ωB97M-V": 1.14}, {"member": "NH₃", "note": "Its own record lists a doubt.", "r²SCAN+rVV10": 1.02, "HSE06-D3(BJ)": 1.09, "rev-vdW-DF2": 1.26, "RPBE": 1.81, "ωB97M-V": 1.22}, {"member": "N₂H₄", "note": "Its own record lists a doubt.", "r²SCAN+rVV10": 0.34, "HSE06-D3(BJ)": 0.52, "rev-vdW-DF2": 0.69, "RPBE": 1.39, "ωB97M-V": 0.68}], "agreement": {"margin": 0.03, "all methods but RPBE": {"on_each_member's_sign": {"agree": 5, "disagree": 1}, "on_each_pair's_order": {"agree": 9, "disagree": 6}}, "all methods": {"on_each_member's_sign": {"agree": 5, "disagree": 1}, "on_each_pair's_order": {"agree": 8, "disagree": 7}}, "HSE06-D3(BJ) against r²SCAN+rVV10": {"on_each_member's_sign": {"agree": 6, "disagree": 0}, "on_each_pair's_order": {"agree": 11, "disagree": 2, "too_close_to_tell": 2}, "mean_difference": 0.342, "mean_absolute_difference_as_percent_of_the_mean_size": 73.7, "mean_absolute_difference_in_changes_between_members_as_percent_of_their_mean_size": 74.9}, "rev-vdW-DF2 against r²SCAN+rVV10": {"on_each_member's_sign": {"agree": 5, "disagree": 1}, "on_each_pair's_order": {"agree": 12, "disagree": 2, "too_close_to_tell": 1}, "mean_difference": 0.085, "mean_absolute_difference_as_percent_of_the_mean_size": 58.6, "mean_absolute_difference_in_changes_between_members_as_percent_of_their_mean_size": 91.5}, "ωB97M-V against r²SCAN+rVV10": {"on_each_member's_sign": {"agree": 6, "disagree": 0}, "on_each_pair's_order": {"agree": 11, "disagree": 2, "too_close_to_tell": 2}, "mean_difference": 0.442, "mean_absolute_difference_as_percent_of_the_mean_size": 95.3, "mean_absolute_difference_in_changes_between_members_as_percent_of_their_mean_size": 70.6}, "RPBE against r²SCAN+rVV10": {"on_each_member's_sign": {"agree": 6, "disagree": 0}, "on_each_pair's_order": {"agree": 10, "disagree": 4, "too_close_to_tell": 1}, "mean_difference": 0.703, "mean_absolute_difference_as_percent_of_the_mean_size": 151.8, "mean_absolute_difference_in_changes_between_members_as_percent_of_their_mean_size": 87.0}}}, {"quantity": "the adsorption energy, in eV", "methods_and_checks": ["Plane-wave PAW DFT on slabs in the DFT code, with no zero-point terms. A learned potential proposed the structures, r²SCAN+rVV10 converged them, and any other method is a single point on those. This sort of step missed our check against measurements. Against 4 measured apparent activation energies, of silanes with silica's OH and of water with Al–CH₃, with zero-point terms added, r²SCAN+rVV10 was off by 0.27 eV on average (31% of their mean size), and too low in 2. On the same structures the error was 0.26 eV (30%) in HSE06-D3(BJ), 0.28 eV (33%) in rev-vdW-DF2, 0.48 eV (56%) in RPBE. Of 5 differences over 0.3 eV between those cases, r²SCAN+rVV10 had the right sign in 3, and was off by 0.45 eV (55%) on average. One reference was measured in supercritical CO₂, and one is our slope through two measured rates. No barrier of a metal precursor, or on a nitride, was checked. As a rough test of energies, one molecule's ligand exchanges in r²SCAN+rVV10 released this share of a whole cycle's measured heat, which includes the film's condensation: 72% for Al₂O₃. RPBE has no dispersion term, so can put a state that dispersion binds, as it does a large adsorbed molecule, far too high. The methods' agreement is therefore also counted without it."], "members": [{"member": "HCOOH", "note": "Its own record lists a doubt. Its largest rise ends at a product far above its lowest.", "r²SCAN+rVV10": -0.93, "HSE06-D3(BJ)": -0.83, "rev-vdW-DF2": -0.71, "RPBE": -0.06, "ωB97M-V": -0.91}, {"member": "H₂", "note": "Its own record lists a doubt.", "r²SCAN+rVV10": -0.08, "HSE06-D3(BJ)": -0.1, "rev-vdW-DF2": -0.08, "RPBE": 0.05, "ωB97M-V": -0.09}, {"member": "H₂O", "note": "Its own record lists a doubt.", "r²SCAN+rVV10": -0.84, "HSE06-D3(BJ)": -0.79, "rev-vdW-DF2": -0.63, "RPBE": -0.21, "ωB97M-V": -0.84}, {"member": "H₂S", "note": "Its own record lists a doubt.", "r²SCAN+rVV10": -0.58, "HSE06-D3(BJ)": -0.39, "rev-vdW-DF2": -0.73, "RPBE": -0.06, "ωB97M-V": -0.34}, {"member": "NH₃", "note": "Its own record lists a doubt.", "r²SCAN+rVV10": -1.05, "HSE06-D3(BJ)": -1.02, "rev-vdW-DF2": -0.88, "RPBE": -0.43, "ωB97M-V": -1.05}, {"member": "N₂H₄", "note": "Its own record lists a doubt.", "r²SCAN+rVV10": -1.26, "HSE06-D3(BJ)": -1.18, "rev-vdW-DF2": -1.05, "RPBE": -0.37, "ωB97M-V": -1.22}], "agreement": {"margin": 0.03, "all methods but RPBE": {"on_each_member's_sign": {"agree": 6, "disagree": 0}, "on_each_pair's_order": {"agree": 13, "disagree": 1, "too_close_to_tell": 1}}, "all methods": {"on_each_member's_sign": {"agree": 5, "disagree": 1}, "on_each_pair's_order": {"agree": 11, "disagree": 3, "too_close_to_tell": 1}}, "HSE06-D3(BJ) against r²SCAN+rVV10": {"on_each_member's_sign": {"agree": 6, "disagree": 0}, "on_each_pair's_order": {"agree": 15, "disagree": 0}, "mean_difference": 0.0717, "mean_absolute_difference_as_percent_of_the_mean_size": 9.9, "mean_absolute_difference_in_changes_between_members_as_percent_of_their_mean_size": 17.4}, "rev-vdW-DF2 against r²SCAN+rVV10": {"on_each_member's_sign": {"agree": 6, "disagree": 0}, "on_each_pair's_order": {"agree": 13, "disagree": 1, "too_close_to_tell": 1}, "mean_difference": 0.11, "mean_absolute_difference_as_percent_of_the_mean_size": 20.3, "mean_absolute_difference_in_changes_between_members_as_percent_of_their_mean_size": 34.1}, "ωB97M-V against r²SCAN+rVV10": {"on_each_member's_sign": {"agree": 6, "disagree": 0}, "on_each_pair's_order": {"agree": 15, "disagree": 0}, "mean_difference": 0.0483, "mean_absolute_difference_as_percent_of_the_mean_size": 6.5, "mean_absolute_difference_in_changes_between_members_as_percent_of_their_mean_size": 18.8}, "RPBE against r²SCAN+rVV10": {"on_each_member's_sign": {"agree": 5, "disagree": 1}, "on_each_pair's_order": {"agree": 12, "disagree": 2, "too_close_to_tell": 1}, "mean_difference": 0.61, "mean_absolute_difference_as_percent_of_the_mean_size": 77.2, "mean_absolute_difference_in_changes_between_members_as_percent_of_their_mean_size": 65.7}}}, {"quantity": "the reaction energy, in eV"}]}